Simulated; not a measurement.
{"film": "organosilicate glass (SiCOH) with one methyl group to each Si", "guest": "Na", "charge": "+1", "method": "Plane-wave PAW DFT in our DFT code, at Γ, in fixed periodic cells with one added atom of the guest. Many starts were proposed by a learned potential, and r²SCAN found every structure here, with a cutoff of 330 eV, coarse grids and a held total spin. Energies are single points at those structures, with a free spin and the program's search for lower electronic states, in r²SCAN, r²SCAN+rVV10 and PBEsol at 570 eV, and in HSE06 and DD-PBE0 at 510 eV. (The cutoffs are smooth, and the program's warnings quote their upper ends, 10% higher.) Another method may prefer another site, spin or path than r²SCAN's. DD-PBE0 is PBE0 with 1/ε∞ of exact exchange, here 0.47. A full shell with a wide gap was tested for a magnetic state only in r²SCAN. There is no spin–orbit coupling, and no thermal or zero-point term. A cell's highest filled and lowest empty Kohn–Sham levels are given where they lie at the guest, shifted for its images, which can put them outside the gap.", "cells": "The film is modelled by 5 periodic cells, with no surface, which were chosen from 12 for a low energy and a wide gap. Each was built from chosen groups, with no dangling bond, by Wooten, Winer and Weaire's bond switching on our own rough springs, at a chosen 1.3 g/cm³, so its chemistry is assumed, and a deposited film has more defects. The learned potential PET-MAD-S 1.6 then relaxed each, with or without a brief anneal, and kept whichever of 70 or more local disturbances lowered it, and r²SCAN+rVV10 relaxed it to zero stress. This record uses 3 of them.", "check_against_measurements": "This film and charge haven't been checked. In the method's main check, which it missed, singly charged ions' barriers in SiO₂ and As₂Se₃ were about a quarter too low. Six looser comparisons were from 56% too low to 31% too high, and four disputed or doubtful measurements were missed by factors of 2 to 9.", "known_errors": "Cells' barriers scatter by a median 21% of their mean. A missed chain leaves a barrier too high, and a missed site too low. Searched twice as hard from another seed, 11 barriers under 2.8 eV moved by a mean of 7% (37% at worst). Higher ones are usually too high: 11 moved by a mean of 12% (39% at worst), mostly downwards. The RPA, at r²SCAN's structures, differed from 113 full shells' barriers by a mean of 4%, and VASP's r²SCAN from 14 barriers by 1%. In cells four times as large, 9 barriers at charge +1 moved by a mean of 1.4%, and 3 other saddles weren't found again. Real films have rarer and deeper traps, and other defects, than a few small cells do.", "film_alone": {"atoms_in_a_cell": {"Si": 22, "C": 22, "O": 33, "H": 66}, "density_g_per_cm3": 1.5, "r²SCAN_permittivity_at_Γ_as_a_median_of_three_cells": {"static": 3.07, "optical": 2.14}, "gap_at_Γ_eV": {"r²SCAN": 6.06, "r²SCAN+rVV10": 5.91, "PBEsol": 5.47, "HSE06": 6.88, "DD-PBE0": 9.55}}, "definitions": "A cell's barrier is the highest top on the lowest chain of hops found that takes the guest from its lowest site to a site at least 10 Å away, and counts from the lowest site. The search, in r²SCAN, pulled the guest from the low sites in many directions, ran elastic bands between some of them, converged the saddles that mattered, and relaxed to both sides of each. The other methods were run only at the first site and r²SCAN's one or two highest tops, so they can miss their own highest. It's that atom's own barrier, with no field and no other defect. The charge is the whole cell's, and the barrier has no correction for its images. The film's strain energy is that of its atoms as they stand, with the guest taken away, over the untouched film. Its lasting change compares the last site with the first, each emptied and relaxed. Two of the film's atoms count as bonded up to 0.33 Å over their covalent radii's sum, unless both are Si, Ge, B or P and they share two or more N, O or C neighbours. A bond is listed as broken or made only if their distance also changes by over 0.5 Å, and a metal's contacts with metals, Si or Ge aren't listed.", "this_charge's_mean_energy_over_the_stablest_at_mid-gap_eV": {"r²SCAN": 0.0, "HSE06": 0.0}, "mean_barrier_eV": {"r²SCAN": 0.76, "r²SCAN+rVV10": 0.77, "PBEsol": 0.76, "HSE06": 0.75, "DD-PBE0": 0.76}, "methods_spread_percent_of_r²SCAN's": 3, "methods_agree_on_the_cells'_order": true, "rates": {"about": "log₁₀ of the rate a second of such a move, from each method's mean barrier, with an assumed prefactor of 10¹³ a second, no field, and the film and the charge unchanged. An error of 0.2 eV is 1.5 powers of ten at 400 °C.", "100 °C": {"r²SCAN": 2.7, "r²SCAN+rVV10": 2.6, "PBEsol": 2.7, "HSE06": 2.9, "DD-PBE0": 2.7, "r²SCAN's_slowest_and_fastest_cells": [-1.8, 6.4]}, "400 °C": {"r²SCAN": 7.3, "r²SCAN+rVV10": 7.2, "PBEsol": 7.3, "HSE06": 7.4, "DD-PBE0": 7.3, "r²SCAN's_slowest_and_fastest_cells": [4.8, 9.3]}}, "by_cell": {"cell 1": {"search": "196 pulls and 6 bands met 97 sites and 32 converged saddles, in 12,071 force calls, of which the last 3,799 gained little or nothing.", "barrier_eV": {"r²SCAN": 1.1, "r²SCAN+rVV10": 1.12, "PBEsol": 1.11, "HSE06": 1.09, "DD-PBE0": 1.07, "RPA on r²SCAN's orbitals, at Γ only, with a screening cutoff of 400 eV": 1.11}, "r²SCAN": {"lowest_site": {"film's_bonds_changed": "none", "neighbours_Å": "O 2.32, O 2.34, O 2.43, O 2.45, O 2.53, O 2.70", "guest's_Bader_charge_e": 0.9, "cell's_moment_μB": 0, "film's_strain_energy_eV": 0.43, "atoms_within_3.6_Å_of_the_guest_xyz": "O -1.54 -0.18 1.73; O 2.05 0.20 -1.10; O -0.95 -1.50 -1.66; O 0.86 0.51 2.24; O 0.21 1.84 -1.72; O -2.14 0.76 -1.46; O 2.24 -1.83 0.49; Si -2.45 -0.84 -1.55; Si -0.61 0.39 2.96; Si 1.82 1.61 -1.90; Si 3.07 -0.54 -0.05; Si -1.37 2.02 -2.14; O 0.08 -3.19 0.91; O -3.08 -1.25 -0.11; Si -2.79 -1.23 1.49; Si 1.46 -3.20 0.04; O 3.28 0.46 1.22"}, "highest_top": {"distance_from_the_lowest_site_Å": 9.7, "film's_bonds_changed_since_then": "none", "neighbours_Å": "H 2.18, O 2.25, O 2.38, H 2.41, H 2.45, O 2.82", "guest's_Bader_charge_e": 0.9, "cell's_moment_μB": 0, "film's_strain_energy_eV": 0.44, "atoms_within_3.6_Å_of_the_guest_xyz": "H -1.16 1.61 0.89; O 2.10 -0.18 -0.78; O 0.08 -1.98 1.32; H -1.89 -1.12 -0.99; H -0.76 2.20 -0.76; C -1.56 1.99 -0.05; H -2.26 1.27 -0.47; H 1.21 2.43 0.65; O -1.87 -0.44 2.05; Si -1.56 -1.90 1.42; C -2.21 -1.92 -0.32; H 0.27 -2.40 -1.86; Si 2.58 1.36 -1.16; H -1.21 0.96 -2.75; Si 2.52 -1.75 -1.10; H 2.41 -0.04 2.19; H 0.61 0.80 3.12; C 2.24 2.43 0.31; Si 1.63 -2.35 1.74; O 1.72 1.84 -2.44; O 2.43 -2.51 0.33; H -1.96 -2.86 -0.81; C 1.29 -2.45 -2.27"}, "hops": [{"top_eV": 0.56, "neighbours_at_the_top_Å": "O 2.32, O 2.34, O 2.51, H 2.54, H 2.56, O 2.83", "next_site_eV": 0.44, "neighbours_there_Å": "O 2.30, O 2.33, O 2.42, O 2.45, O 2.65", "guest_moves_Å": 4.4, "film's_largest_move_Å": 1.2, "lesser_sites_passed": 1}, {"top_eV": 0.99, "neighbours_at_the_top_Å": "O 2.36, H 2.39", "next_site_eV": 0.44, "neighbours_there_Å": "H 2.26, O 2.30, O 2.31, O 2.32, O 2.38, H 2.49", "guest_moves_Å": 1.7, "film's_largest_move_Å": 2.3, "lesser_sites_passed": 4}, {"top_eV": 1.1, "neighbours_at_the_top_Å": "H 2.18, O 2.25, O 2.38, H 2.41, H 2.45, O 2.82", "next_site_eV": 0.92, "neighbours_there_Å": "H 2.30, O 2.35, O 2.35, H 2.42, H 2.42, H 2.44, H 2.48", "guest_moves_Å": 5.7, "film's_largest_move_Å": 1.1, "lesser_sites_passed": 1}], "film's_bonds_changed_at_the_end": "none", "lasting_change_in_the_film_eV": 0.0}}, "cell 2": {"search": "119 pulls and 7 bands met 71 sites and 20 converged saddles, in 5,920 force calls, of which the last 3,870 gained little or nothing.", "barrier_eV": {"r²SCAN": 0.49, "r²SCAN+rVV10": 0.5, "PBEsol": 0.45, "HSE06": 0.44, "DD-PBE0": 0.43}, "r²SCAN": {"lowest_site": {"film's_bonds_changed": "none", "neighbours_Å": "H 2.26, O 2.38, O 2.39, O 2.40, O 2.53", "guest's_Bader_charge_e": 0.9, "cell's_moment_μB": 0, "film's_strain_energy_eV": 0.48, "atoms_within_3.6_Å_of_the_guest_xyz": "H -1.83 0.79 1.05; O 2.04 -1.22 -0.04; O 0.28 2.08 -1.13; O -1.40 -0.99 -1.69; O 2.14 1.27 0.45; H -0.74 0.57 2.48; C -1.74 0.84 2.14; H 1.51 -0.21 -2.60; Si 2.99 -0.11 0.74; Si 1.88 2.32 -0.78; O 0.40 -2.80 -1.23; Si -0.27 -1.94 -2.45; Si -2.52 0.10 -2.22; Si 1.88 -2.78 -0.54; O -1.65 1.35 -2.79; H -2.44 0.10 2.54; C 0.99 -0.88 -3.28; H 1.96 -0.59 2.94; H -3.28 1.42 -0.25; Si -0.74 2.63 -2.33"}, "highest_top": {"distance_from_the_lowest_site_Å": 3.1, "film's_bonds_changed_since_then": "none", "neighbours_Å": "H 2.24, O 2.28, O 2.30, H 2.35", "guest's_Bader_charge_e": 0.92, "cell's_moment_μB": 0, "film's_strain_energy_eV": 0.48, "atoms_within_3.6_Å_of_the_guest_xyz": "H -1.08 -1.25 1.52; O -0.05 1.46 -1.76; O 1.90 -0.08 -1.29; H -2.22 -0.02 0.77; C -2.11 -0.87 1.45; Si 1.29 0.85 -2.51; H 1.11 -2.45 1.65; H 2.57 -0.69 1.72; H -2.55 2.23 -0.18; Si 3.37 0.00 -0.52; H -2.35 -0.51 2.45"}, "hops": [{"top_eV": 0.49, "neighbours_at_the_top_Å": "H 2.24, O 2.28, O 2.30, H 2.35", "next_site_eV": 0.16, "neighbours_there_Å": "H 2.23, O 2.31, H 2.32, H 2.37, O 2.40, H 2.51, H 2.53", "guest_moves_Å": 5.3, "film's_largest_move_Å": 0.8, "lesser_sites_passed": 2}, {"top_eV": 0.4, "neighbours_at_the_top_Å": "H 2.20, H 2.21, H 2.31, H 2.35, H 2.48, O 2.86", "next_site_eV": 0.28, "neighbours_there_Å": "H 2.17, H 2.24, H 2.29, O 2.31, H 2.44, O 2.47, H 2.50, H 2.50", "guest_moves_Å": 2.1, "film's_largest_move_Å": 0.9}, {"top_eV": 0.39, "neighbours_at_the_top_Å": "H 2.06, H 2.21, H 2.28, O 2.38, H 2.47, O 2.80", "next_site_eV": 0.18, "neighbours_there_Å": "O 2.35, H 2.36, H 2.41, H 2.42, O 2.55, O 2.62", "guest_moves_Å": 1.8, "film's_largest_move_Å": 1.8}, {"top_eV": 0.42, "top_is": "the highest point of a pull or a band, as no saddle converged", "neighbours_at_the_top_Å": "H 2.16, H 2.25, O 2.32, O 2.35, O 2.61", "next_site_eV": 0.21, "neighbours_there_Å": "H 2.25, O 2.27, O 2.32, O 2.35, H 2.38, H 2.38, H 2.39", "guest_moves_Å": 1.9, "film's_largest_move_Å": 2.1, "lesser_sites_passed": 2}, {"top_eV": 0.28, "neighbours_at_the_top_Å": "O 2.28, O 2.29, O 2.31, H 2.32, H 2.35", "next_site_eV": 0.06, "neighbours_there_Å": "O 2.36, O 2.37, O 2.38, H 2.40, H 2.56, O 2.62", "guest_moves_Å": 2.0, "film's_largest_move_Å": 0.9}, {"top_eV": 0.29, "top_is": "the highest point of a pull or a band, as no saddle converged", "neighbours_at_the_top_Å": "O 2.25, O 2.37, H 2.38, O 2.39, H 2.40, O 2.69", "next_site_eV": 0.13, "neighbours_there_Å": "O 2.29, H 2.40, O 2.42, O 2.45, H 2.45, O 2.55, O 2.76", "guest_moves_Å": 2.6, "film's_largest_move_Å": 1.7}], "film's_bonds_changed_at_the_end": "none", "lasting_change_in_the_film_eV": 0.0}}, "cell 3": {"search": "74 pulls and 5 bands met 42 sites and 8 converged saddles, in 4,403 force calls, of which the last 3,638 gained little or nothing.", "barrier_eV": {"r²SCAN": 0.7, "r²SCAN+rVV10": 0.7, "PBEsol": 0.71, "HSE06": 0.71, "DD-PBE0": 0.77}, "r²SCAN": {"lowest_site": {"film's_bonds_changed": "none", "neighbours_Å": "O 2.33, O 2.33, O 2.38, O 2.38, O 2.47", "guest's_Bader_charge_e": 0.9, "cell's_moment_μB": 0, "film's_strain_energy_eV": 0.53, "atoms_within_3.6_Å_of_the_guest_xyz": "O -1.24 -0.19 -1.96; O 2.14 0.71 0.58; O 0.07 1.81 1.55; O 1.01 -1.29 -1.73; O -2.14 0.65 1.06; H -0.93 2.57 -0.78; H 0.41 -1.66 2.32; H -1.28 -1.89 1.78; Si -0.39 -1.44 -2.57; Si 1.69 1.75 1.78; Si -1.42 1.60 2.20; C -0.61 -1.93 2.64; Si -2.31 1.04 -2.16; C -1.47 2.62 -1.72; Si 3.48 0.62 -0.37"}, "highest_top": {"distance_from_the_lowest_site_Å": 3.8, "film's_bonds_changed_since_then": "none", "neighbours_Å": "H 2.33, O 2.33, H 2.40, H 2.49, H 2.50", "guest's_Bader_charge_e": 0.92, "cell's_moment_μB": 0, "film's_strain_energy_eV": 0.31, "atoms_within_3.6_Å_of_the_guest_xyz": "H 0.72 -0.92 -2.01; O -1.23 -1.87 0.65; H 2.08 -1.16 0.26; H -1.96 1.24 0.90; H -1.10 -0.94 -2.04; H 2.20 0.18 1.48; C -0.18 -1.31 -2.51; C -2.36 0.50 1.60; C 2.69 -0.69 1.03; H -1.68 0.40 2.45; Si -2.70 -1.15 0.80; O -3.25 -0.95 -0.71; O -1.59 2.48 -1.86; Si -0.78 -3.44 0.40"}, "hops": [{"top_eV": 0.7, "neighbours_at_the_top_Å": "H 2.33, O 2.33, H 2.40, H 2.49, H 2.50", "next_site_eV": 0.39, "neighbours_there_Å": "H 2.25, H 2.25, O 2.26, O 2.47, O 2.71", "guest_moves_Å": 5.2, "film's_largest_move_Å": 1.8, "lesser_sites_passed": 1}, {"top_eV": 0.57, "neighbours_at_the_top_Å": "H 2.12, O 2.28, H 2.40, O 2.45, H 2.56", "next_site_eV": 0.4, "neighbours_there_Å": "H 2.35, H 2.40, O 2.47, O 2.54, O 2.80", "guest_moves_Å": 2.6, "film's_largest_move_Å": 1.6}, {"top_eV": 0.56, "neighbours_at_the_top_Å": "H 2.21, O 2.38, O 2.41, O 2.57", "next_site_eV": 0.36, "neighbours_there_Å": "O 2.31, H 2.35, O 2.38, H 2.52, O 2.79, O 2.79", "guest_moves_Å": 3.5, "film's_largest_move_Å": 1.5, "lesser_sites_passed": 1}], "film's_bonds_changed_at_the_end": "none", "lasting_change_in_the_film_eV": 0.0}}}, "run_times": ["further relaxations at one charge, in r²SCAN at the searches' cutoff, in our DFT code, 3 runs (144 atoms): 694 to 905 s each on 8 vCPUs (AMD EPYC).", "a stretch of the search for hops, in r²SCAN at the searches' cutoff, in our DFT code, 9 runs (144 atoms): 92 to 8,026 s each on 8 vCPUs (AMD EPYC, Intel Xeon).", "single points in r²SCAN, with the search for lower states, in our DFT code, 7 runs (143 to 144 atoms): 107 to 336 s each on 8 vCPUs (AMD EPYC).", "single points in r²SCAN, then r²SCAN+rVV10, then PBEsol, with the search for lower states, in our DFT code, 9 runs (144 atoms): 79 to 127 s each on 8 vCPUs (AMD EPYC, Intel Xeon).", "single points in HSE06, then DD-PBE0, with the search for lower states, in our DFT code, 9 runs (144 atoms): 13 to 20 s each on one H200.", "relaxations of the film with the guest taken out, in r²SCAN at the searches' cutoff, in our DFT code, 3 runs (143 atoms): 139 to 449 s each on 4 vCPUs (AMD EPYC).", "single point with r²SCAN, then the RPA, in our DFT code, 3 runs (144 atoms): 42 to 45 s each on one H200."]}